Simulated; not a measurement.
{"formula": "CsAgBi2O4", "space_group": "C2/m", "property": "refractive index and optical absorption", "method": {"name": "r²SCAN+rVV10 by independent particles, moved to HSE06's gap, without excitons, local fields, phonons or spin–orbit coupling", "program": "dft", "known_error": "In our tests on 54 crystals with direct gaps over 1.2 eV, it missed the refractive index measured below the gap by 3% on average, while Abbe numbers were about a quarter too high, and absorption near the edge was often only half the measured."}, "notes": ["If p, d or f levels of Bi form a band edge, spin–orbit coupling mixes them, which can brighten a weak or forbidden transition, though not one that parity forbids, and can shrink the spread between polarisations.", "The onsets share the error of HSE06's gap. In our tests on 80 compounds of Cu or Ag, HSE06 missed the measured gap by 0.35 eV on average, and was usually too narrow.", "Coordinates of k are in the reciprocal axes of the conventional cell.", "The remaining notes are on the crystal's structure and ground state.", "r²SCAN+rVV10 puts Cu's and Ag's filled d levels too high, so such a compound's gap is typically 0.8 to 1.5 eV too narrow, and can close.", "With spin–orbit coupling a gap in r²SCAN+rVV10 is usually too narrow, so it needn't be nearer the real one than the gap without."], "caution": "Some of these results are doubtful; see the notes after them.", "structure": {"cell": {"a": 15.28, "b": 3.526, "c": 6.43, "beta": 101.59}, "sites": [["Cs", "2a", 0, 0, 0], ["Ag", "2d", 0, 0.5, 0.5], ["Bi", "4i", 0.2073, 0, 0.7654], ["O", "4i", 0.1989, 0, 0.0888], ["O", "4i", 0.3921, 0, 0.2576]], "relaxed_in": "r²SCAN+rVV10", "starting_structure": "a calculated one, made by putting other elements into a structure from the Materials Project or the Crystallography Open Database and relaxing it with the learned potential PET-OMat"}, "values": {"refractive_index_at_long_wavelengths": 2.12, "electronic_permittivity": 4.51, "refractive_index_at_589_nm": 2.21, "refractive_index_at_589_nm_by_polarisation": {"at 36° from c": 2.11, "at 47° from a": 2.2, "along b": 2.33}, "birefringence_at_long_wavelengths": 0.189, "birefringence_at_589_nm": 0.217, "abbe_number": 16, "onset_of_direct_absorption_at_1_per_μm_eV": 3.23, "onset_above_band_gap_eV": 0.27, "onset_of_direct_absorption_at_10_per_μm_eV": 4.13, "direct_absorption_at_589_nm_per_μm": 0, "efficiency_of_an_ideal_solar_cell_0.5_μm_thick_by_direct_absorption_percent": 2.4}, "ground_state": {"method": "r²SCAN+rVV10", "program": "dft", "energy_above_hull_meV_per_atom": 62, "magnetic_order": "none"}, "notes_on_the_results": {"notes": ["Every transition is moved up by 0.80 eV, which makes the least direct gap 3.08 eV, as in HSE06. The band gap in HSE06 is 2.97 eV, and without phonons nothing is absorbed between the two.", "The transition across r²SCAN+rVV10's least direct gap, at a point near k = (0.52, 0, 0.26), is weak: its Kane energy 2|p|²/m is 0.23 eV, as a mean over polarisations. The first transition at that point whose mean Kane energy is 1 eV or more lies 1.99 eV higher.", "Some polarisation reaches 1 per μm at 3.09 eV, and at 4.04 eV all of them do, a spread of 0.94 eV. The first polarisation lies at 18° from c and the last along b, 90° apart.", "Up to 10 eV, the mean ε₂, smoothed by 0.1 eV, has a peak of 5.8 at 5.9 eV.", "Sunlight (AM1.5G) offers 2.1 mA/cm² above the band gap of 2.97 eV, of which a film 500 nm thick on a mirror, with no reflection at its front, absorbs 1.0 by direct transitions. With only the radiative loss of a perfect absorber with that gap, a film's efficiency would be 2.4%.", "Spin–orbit coupling, which is left out, narrows the least direct gap by 0.13 eV, and may move the onsets by as much."]}, "run_times": {"this_property": ["HSE06 single point with band energies (8 atoms, 64 k-points, bands at 7 k-points): 21 s on 16 vCPUs (Intel Xeon).", "r²SCAN+rVV10 single point with independent-particle optics (8 atoms, 135 k-points, 74 bands, k·p interpolation between the k-points): 28 s on 4 vCPUs (Intel Xeon).", "r²SCAN+rVV10 single point with independent-particle optics (8 atoms, 135 k-points, 1 k-point for the optics, 14 empty bands): 55 s on 4 vCPUs (Intel Xeon).", "Together these used 11 vCPU-minutes."]}}